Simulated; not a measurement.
{"formula": "Mo3Ir5", "space_group": "Amm2", "property": "Mössbauer parameters", "of": {"nucleus": "193Ir"}, "method": {"name": "r²SCAN", "program": "dft", "known_error": "These runs use's own PAW data, which differ from the ground state's."}, "notes": ["Spin–orbit coupling is left out, which can move the gradients at and beside Ir. In our tests it moved some heavy elements' by next to nothing, and Bi's in Bi₂Se₃ by over half.", "Where the asymmetry is near 1, the signs and Vzz's axis say little."], "structure": {"cell": {"a": 4.4, "b": 5.498, "c": 9.62}, "sites": [["Mo", "2a", 0, 0, 0], ["Mo", "2a", 0, 0, 0.4964], ["Mo", "2b", 0.5, 0, 0.6659], ["Ir", "2b", 0.5, 0, 0.1656], ["Ir", "4d", 0, 0.2468, 0.2449], ["Ir", "4e", 0.5, 0.2475, 0.914]], "relaxed_in": "r²SCAN", "starting_structure": "a calculated one, made by putting other elements into a structure from the Materials Project or the Crystallography Open Database and relaxing it with the learned potential PET-OMat"}, "values": {"sites": {"Ir1": {"isomer_shift_mm_per_s": 0.58, "quadrupole_splitting_mm_per_s": -1.16, "Vzz_1e21_V_per_m2": -7.48, "asymmetry": 0.19, "Vzz_axis": "along a"}, "Ir2": {"isomer_shift_mm_per_s": 0.82, "quadrupole_splitting_mm_per_s": 0.84, "Vzz_1e21_V_per_m2": 5.37, "asymmetry": 0.31, "Vzz_axis": "at 55° to its shortest bond (to Ir)"}, "Ir3": {"isomer_shift_mm_per_s": 0.78, "quadrupole_splitting_mm_per_s": -1.71, "Vzz_1e21_V_per_m2": -10.0, "asymmetry": 0.81, "Vzz_axis": "along a"}}, "mean_isomer_shift_mm_per_s": 0.76}, "ground_state": {"method": "r²SCAN", "program": "dft", "energy_above_hull_meV_per_atom": 3, "magnetic_order": "none"}, "notes_on_the_results": {"notes": ["The parameters are for atoms at rest. Velocities are for the γ ray of 73 keV. The splitting has the sign of eQVzz, for the ground level's tabulated quadrupole moment Q of +751 mb (Stone, IAEA, INDC(NDS)-0833, 2021). A site's number counts its element's sites in the structure's order.", "By Löwdin's projections in the DFT code, Ir1's d orbitals hold 7.82 electrons, and dxy + dx²−y² − (dxz + dyz)/2 − dz² is +0.02, with z along the axis of Vzz; Ir2's d orbitals hold 7.85 electrons, and dxy + dx²−y² − (dxz + dyz)/2 − dz² is +0.02, with z along the axis of Vzz; Ir3's d orbitals hold 7.84 electrons, and dxy + dx²−y² − (dxz + dyz)/2 − dz² is −0.02, with z along the axis of Vzz. These counts move charge from anions to cations, so they compare only between sites with like neighbours, and to about 0.03 electron. A positive imbalance makes Vzz more positive, but uneven p orbitals, which aren't counted, often outweigh it.", "The isomer shift is against Ir metal, from the density at the nucleus by a straight line that is fitted to the measured shifts of 7 sites. So few sites make the known error itself unsure, and five of them are complex ions, which we calculated in salts of our own choice."]}, "run_times": {"this_property": ["r²SCAN single point with electric field gradients (8 atoms, 3,510 k-points): 4.8 min on 4 vCPUs (Intel Xeon).", "r²SCAN single point with electric field gradients on a coarser k-mesh as a check (8 atoms, 1,728 k-points): 38 s on 4 vCPUs (AMD EPYC).", "r²SCAN single point (8 atoms, 768 k-points): 27 s on 4 vCPUs (AMD EPYC).", "Together these used 23 vCPU-minutes."]}}